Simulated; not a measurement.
{"formula": "C2H14CuF8N2O4V2", "space_group": "P-1", "property": "magnetic ordering temperature, exchange couplings and magnons", "method": {"name": "r²SCAN+U+rVV10 (U = 1 eV on V) fit to collinear orders' energies, with a classical Monte Carlo", "program": "The DFT code and UppASD 6.0.2", "known_error": "On oxides and fluorides with a U it was mostly too low, and came within a quarter of the measured ordering temperature for 7 of 9 in our first test but only 1 of 11 in a second, where it gave 0.1 to 2 times the measured one, and it was far too high for a ferromagnetic iodide."}, "notes": ["These values belong to the calculated collinear order, which may well not be the real one, and another order would have others.", "The couplings are from the energies of collinear orders, with the relaxed crystal held. 28 runs were made, in cells of up to 66 atoms. The k-meshes have 32 to 80 points.", "This fit gave KCuF₃ five times its measured temperature, so with spins on Cu its temperatures may be far too high.", "The model leaves out anisotropy, which can hold a collinear order against a small gain.", "The Curie–Weiss temperature is much rougher than an ordering temperature, and can have the wrong sign where couplings compete.", "A coupling's neighbours are the number of such pairs that an atom of its first site has, on average.", "With the same couplings, quantum spins S would have mean-field and Curie–Weiss temperatures (S + 1)/S times as large as these classical ones.", "With a U the couplings and magnons may still be too strong. Classical spins order too low, which can hide that in the temperature.", "The remaining notes are on the crystal's structure and ground state.", "r²SCAN binds monovalent Cu in oxides too weakly against divalent Cu and the metal, by about 0.1 eV for each Cu atom in our test against measurement. So it makes Cu₂O unstable against CuO and Cu, though the real one is stable.", "r²SCAN+U+rVV10 can choose the wrong magnetic order, or give one to a crystal that really has none."], "caution": "Some of these results are doubtful; see the notes after them.", "values": {"curie_temperature_K": null, "mean_field_temperature_K": null, "curie_weiss_temperature_K": -32, "model_keeps_the_order": false, "magnon_bandwidth_meV": null, "mean_spins_with_what_they_induce_μB": {"Cu": 1.0, "V": 1.0}, "chief_couplings": [{"pair": "V–V", "distance_Å": 3.33, "neighbours": 1, "spins": "parallel", "J_meV": 0.48}, {"pair": "V–V", "distance_Å": 5.39, "neighbours": 1, "spins": "parallel", "J_meV": 0.01}, {"pair": "V–V", "distance_Å": 5.63, "neighbours": 1, "spins": "parallel", "J_meV": -0.04}, {"pair": "V–V", "distance_Å": 5.78, "neighbours": 1, "spins": "parallel", "J_meV": 0.01}, {"pair": "V–V", "distance_Å": 6.07, "neighbours": 1, "spins": "parallel", "J_meV": 0.01}, {"pair": "V–V", "distance_Å": 7.31, "neighbours": 1, "spins": "parallel", "J_meV": -0.1}, {"pair": "Cu–V", "distance_Å": 3.65, "neighbours": 2, "spins": "opposed", "J_meV": -5.99}, {"pair": "Cu–V", "distance_Å": 3.77, "neighbours": 2, "spins": "opposed", "J_meV": -0.36}, {"pair": "Cu–V", "distance_Å": 5.5, "neighbours": 2, "spins": "opposed", "J_meV": 0.17}, {"pair": "Cu–V", "distance_Å": 5.81, "neighbours": 2, "spins": "opposed", "J_meV": -0.25}, {"pair": "Cu–Cu", "distance_Å": 6.63, "neighbours": 2, "spins": "parallel", "J_meV": -0.04}, {"pair": "Cu–Cu", "distance_Å": 7.34, "neighbours": 2, "spins": "parallel", "J_meV": -0.03}]}, "structure": {"cell": {"a": 6.631, "b": 6.742, "c": 7.341, "alpha": 82.57, "beta": 67.08, "gamma": 72.39}, "sites": [["N", "2i", 0.0937, 0.4704, 0.2268], ["H", "2i", 0.0317, 0.4069, 0.7974], ["H", "2i", 0.1222, 0.6508, 0.5216], ["H", "2i", 0.1219, 0.3485, 0.1419], ["H", "2i", 0.1664, 0.2799, 0.4547], ["H", "2i", 0.2441, 0.5117, 0.1815], ["H", "2i", 0.2516, 0.8373, 0.6712], ["H", "2i", 0.3164, 0.6766, 0.8288], ["Cu", "1a", 0, 0, 0], ["V", "2i", 0.4491, 0.85, 0.2026], ["C", "2i", 0.0262, 0.407, 0.4384], ["O", "2i", 0.1878, 0.7825, 0.8082], ["O", "2i", 0.3592, 0.884, 0.4368], ["F", "2i", 0.1557, 0.8816, 0.1819], ["F", "2i", 0.2262, 0.2189, 0.8688], ["F", "2i", 0.4469, 0.1362, 0.1156], ["F", "2i", 0.492, 0.5603, 0.179]], "relaxed_in": "r²SCAN+U+rVV10 (U = 1 eV on V)", "starting_structure": "a measured one from the Crystallography Open Database"}, "ground_state": {"method": "r²SCAN+U+rVV10", "program": "dft", "energy_above_hull_meV_per_atom": 83, "magnetic_order": "ferrimagnetic", "kind_of_order_is_decided_in_this_method": false}, "notes_on_the_results": {"notes": ["They are fitted to E = −Σ J e·e over pairs of unit vectors, so a positive J favours parallel spins. There are 16 couplings, out to 7.3 Å, which take in those of longer bonds. Of the couplings, 4 are too small to tell from none, and taken as none. The fit misses the energies by 0.00 meV per spin, where those energies span 9.0 meV per spin. One of the orders lies 0.22 meV per spin below the calculated order.", "All of one atom's couplings add up to: Cu +12.7, V +6.80 meV. In such a sum each counts as positive where it favours this order. In the model, parallel spins lie 8.6 meV per spin above this order, with the structure held.", "Cooled in UppASD, the model ends in another collinear order, 0.22 meV per spin below this order. That gain is 4.9% of the cooled state's energy. In that state the Cu–V pairs at 5.50 Å that are opposed in this order have a mean cosine of +1.00, and the Cu–Cu pairs at 7.34 Å that are parallel in this order have a mean cosine of −1.00.", "In a classical Monte Carlo (UppASD) the cooled state orders at 8.7 K, against 38 K in mean field. Since that state isn't the collinear order that was calculated, neither of its temperatures is given as a value. In a ferrimagnet the Curie–Weiss temperature describes only the susceptibility far above the transition, and says little about the transition itself.", "The remaining notes are on the crystal's structure and ground state.", "The magnetic order is undecided, since the lowest states are too close to rank with confidence.", "The crystal has moments on Cu, which has no U, and in our tests on such compounds the gap in r²SCAN+U+rVV10 was typically a third of HSE06's."]}, "run_times": {"this_property": ["r²SCAN+U+rVV10 single point, 28 runs (spin-polarised): from 16 s (33 atoms, 80 k-points) to 56 s (66 atoms, 36 k-points) on 16 vCPUs (AMD EPYC), summing to 16 min.", "UppASD, classical Heisenberg Monte Carlo temperature scan with the model's ground state (3 spins and 16 couplings per cell, supercells of some thousands of spins): 41 s on 16 vCPUs (AMD EPYC).", "Together these used 4.5 vCPU-hours."]}}